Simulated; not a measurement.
{"material": "Fm-3m YSe(100) on P2₁/m MoTe₂(001)", "family": "joints between two conductors", "design": {"substrate": "MoTe2 P2_1/m", "film": "YSe", "fit": 1}, "method": "One abrupt interface between two stoichiometric slabs in vacuum, at 0 K, with the film strained to the substrate. Indices are on the axes of each space group's standard setting. Each crystal was relaxed beforehand in r²SCAN+rVV10 in VASP. The learned potential PET-MAD ranked its faces and endings, and with D3 chose the arrangement, and but for magnetic metals and some other magnets set the film's thinning and inner displacements and each slab's far face, which DFT holds as they are. r²SCAN+rVV10 in our DFT code (PAW, 480 eV, dipole correction) relaxed up to 6 Å on each side of the interface, and the same atoms of each slab alone, for up to three pairs of endings. The values are those of the pair with the highest work of separation less the cost of its two cuts, which is the potential's less what the bare slabs gain in DFT.", "check_against_measurements": {"summary": "The works were compared with published values for 30 pairs. The 6 pairs of solid elements, whose values rest on estimated surface energies, were 0.27 J/m² off (root mean square), but the 24 of a metal on a carbide, nitride or boride, mostly measured as liquid drops and then raised by 28% (the median by which the solid metals' calculated surface energies exceed their liquids' measured surface tensions), were 1.3 J/m² too high on average, and their differences hardly beat predicting none (1.15 against 1.26 J/m²). The work functions of 41 faces, nearly all of elements, were 0.31 eV off, and 0.11 eV too low on average. Works between other compounds, and the distance, are unchecked. About a fifth of the library was added after this comparison: most of its magnets, ordered alloys and semimetals, every crystal of over 24 atoms, and those with Pr, Nd or a noble gas.", "properties": {"work of separation": {"bar": "missed, with an error in a change of 1.18 J/m², against a bar of 0.45 and 1.44 for predicting no change", "least_change_taken_as_resolved": "1.45 J/m²"}, "contact potential": {"bar": "missed, with an error in a change of 0.41 eV, against a bar of 0.30 and 0.82 for predicting no change", "least_change_taken_as_resolved": "0.45 eV"}}}, "warnings": ["Nothing tests how far the two crystals would react in time, or whether this interface could be grown. Other faces, endings or oxygen contents can give very different values."], "caution": "Some of these results are doubtful; see the notes after them.", "substrate": {"formula": "MoTe2", "space_group": "P2_1/m", "lattice_lengths_A": [6.331, 3.497, 14.167], "face": "(001)", "cells_in_the_ending": 1, "outer_planes_before_relaxing": "Te, Te at 0.6 Å, Mo₂ at 2.1 Å", "on_the_relaxed_bare_face": "each element's outermost atom lies at a depth of 0.0 Å for Te and 1.9 Å for Mo", "bare_work_function_eV": 4.73}, "film": {"formula": "YSe", "space_group": "Fm-3m", "lattice_lengths_A": [5.742, 5.742, 5.742], "face": "(100)", "cells_in_the_ending": 1, "outer_planes_before_relaxing": "YSe, YSe at 2.9 Å", "on_the_relaxed_bare_face": "each element's outermost atom lies at a depth of 0.0 Å for Se and 0.4 Å for Y", "note": "The lattice lengths are the unstrained crystal's, and the bare levels the strained film's.", "bare_work_function_eV": 2.67}, "fit": "9 cells of YSe(100) on 7 of MoTe₂(001), with [011] along [130], in 155.0 Å² and 174 atoms; the film is strained by +5.0% and −0.5% in the plane and −0.4% along its normal", "values": {"work_of_separation_J_per_m2": 0.88, "shortest_distance_across_A": 3.02, "contact_potential_eV": -2.07}, "standard_errors": {"contact_potential_eV": 0.02}, "definitions": {"work_of_separation_J_per_m2": "The energy to part the interface into two relaxed slabs, with the film still strained.", "shortest_distance_across_A": "The shortest distance between an atom of the substrate and one of the film.", "contact_potential_eV": "The film's work function less the substrate's, on the bare faces that join.", "standard_errors": "Rough allowances for tied endings, a field in a slab, charge in r²SCAN's bands or a semimetal's gap on the k-mesh. They aren't statistical, and leave out the method's own error."}, "search": ["the learned potential PET-MAD, with D3's dispersion, relaxed 32 placings of 2 pairs of endings, and has a work of separation of 1.01 J/m² for this one", "MoTe₂ ends, before relaxing and in one cell of its face, in Te, Te at 0.6 Å, Mo₂ at 2.1 Å", "YSe ends, before relaxing and in one cell of its face, in YSe, YSe at 2.9 Å"], "other_endings": ["in the same DFT with MoTe₂ ending in another arrangement of the same planes, which ranks 0.00 J/m² behind: contact potential −2.10 eV and work of separation 0.87 J/m², with a bare work function of 4.77 eV for MoTe₂ and Y–Te nearest across (its joined cell's furthest atom, of Y, moved 1.05 Å)", "another pair of endings ties with the first, in this ranking or in the potential's alone, so its values could have come first"], "bonding": "shortest distance across 3.02 Å (Y–Te, the film's atom first); contacts within 1.17 times their covalent radii and 0.7 Å of both atoms' shortest: Y–Te 10.3 per nm² at 3.02–3.37 Å", "structure": {"cell_A": [[-10.492, 6.331, 0.0], [-3.497, -12.662, 0.0], [0.0, 0.0, 40.32]], "symbols": "Te Te Mo Mo Te Te Te Te Mo Mo Te Te Te Te Mo Mo Te Te Te Te Mo Mo Te Te Te Te Mo Mo Te Te Te Te Mo Mo Te Te Te Te Mo Mo Te Te Te Te Mo Mo Te Te Te Te Mo Mo Te Te Te Te Mo Mo Te Te Te Te Mo Mo Te Te Te Te Mo Mo Te Te Te Te Mo Mo Te Te Te Te Mo Mo Te Te Y Se Y Se Y Se Y Se Y Se Y Se Y Se Y Se Y Se Y Se Y Se Y Se Y Se Y Se Y Se Y Se Y Se Y Se Y Se Y Se Y Se Y Se Y Se Y Se Y Se Y Se Y Se Y Se Y Se Y Se Y Se Y Se Y Se Y Se Y Se Y Se Y Se Y Se Y Se Y Se Y Se Y Se Y Se Y Se Y Se", "substrate_atoms": 84, "positions_from_the_learned_potential_A": [[-7.87, -2.7, 7.4], [-9.62, -5.89, 7.97], [-9.62, -2.03, 9.34], [-7.87, -4.32, 9.55], [-7.88, -0.47, 10.9], [-9.62, -3.66, 11.5], [-9.58, 0.04, 14.57], [-7.77, -2.96, 14.98], [-7.68, -0.5, 16.46], [-9.44, -4.46, 16.53], [-9.6, -1.96, 17.91], [-7.92, -5.32, 18.57], [-7.87, 3.63, 7.4], [-9.62, 0.44, 7.97], [-9.62, 4.3, 9.34], [-7.87, 2.01, 9.55], [-11.37, -6.8, 10.9], [-9.62, 2.67, 11.5], [-13.08, -6.22, 14.36], [-7.89, 3.34, 14.97], [-11.33, -6.83, 16.35], [-9.63, 1.8, 16.56], [-9.64, 4.31, 17.87], [-7.96, 1.21, 18.58], [-4.37, -2.7, 7.4], [-6.12, -5.89, 7.97], [-6.12, -2.03, 9.34], [-4.37, -4.32, 9.55], [-4.38, -0.47, 10.9], [-6.12, -3.66, 11.5], [-6.1, 0.16, 14.42], [-4.41, -3.08, 15.06], [-4.39, -0.55, 16.36], [-6.26, -4.55, 16.63], [-6.09, -2.09, 18.06], [-4.28, -5.2, 18.42], [-7.87, -9.03, 7.4], [-6.12, 0.44, 7.97], [-9.62, -8.36, 9.34], [-4.37, 2.01, 9.55], [-7.88, -6.8, 10.9], [-6.12, 2.67, 11.5], [-9.62, -6.11, 14.41], [-7.94, -9.36, 14.98], [-8.06, -6.9, 16.42], [-6.24, 1.8, 16.55], [-9.73, -8.42, 17.99], [-4.33, 1.18, 18.38], [-0.87, -2.7, 7.4], [-2.62, -5.89, 7.97], [-2.62, -2.03, 9.34], [-11.37, 2.01, 9.55], [-0.88, -0.47, 10.9], [-2.62, -3.66, 11.5], [-2.7, 0.11, 14.34], [-11.32, 3.29, 14.86], [-0.92, -0.56, 16.22], [-2.47, -4.57, 16.45], [-2.56, -2.12, 17.82], [-11.33, 1.04, 18.51], [-4.37, -9.03, 7.4], [-2.62, 0.44, 7.97], [-6.12, -8.36, 9.34], [-4.37, -10.65, 9.55], [-4.38, -6.8, 10.9], [-6.12, -9.99, 11.5], [-6.15, -6.22, 14.57], [-4.37, -9.3, 14.83], [-4.17, -6.86, 16.32], [-6.02, -10.88, 16.43], [-6.09, -8.38, 17.72], [-4.41, -11.72, 18.4], [-11.37, -2.7, 7.4], [-13.11, -5.89, 7.97], [-2.62, -8.36, 9.34], [-11.37, -4.32, 9.55], [-11.37, -0.47, 10.9], [-13.11, -3.66, 11.5], [-2.59, -6.18, 14.3], [-11.38, -3.05, 15.02], [-11.54, -0.58, 16.38], [-13.31, -4.56, 16.43], [-2.7, -8.51, 17.93], [-11.41, -5.03, 18.31], [-9.46, -0.24, 32.56], [-8.87, -3.05, 32.92], [-8.87, -3.05, 29.97], [-9.45, -0.24, 29.85], [-9.45, -0.24, 27.06], [-8.87, -3.05, 27.06], [-8.87, -3.06, 24.25], [-9.46, -0.24, 24.06], [-9.53, -0.33, 20.77], [-8.89, -3.07, 21.39], [-11.79, -3.76, 32.56], [-11.2, -6.57, 32.92], [-11.2, -6.57, 29.97], [-11.78, -3.75, 29.85], [-11.78, -3.76, 27.06], [-11.2, -6.57, 27.06], [-11.2, -6.6, 24.25], [-11.78, -3.77, 24.12], [-11.79, -3.79, 21.21], [-11.27, -6.68, 21.42], [-10.62, 5.39, 32.56], [-10.04, 2.57, 32.92], [-10.04, 2.57, 29.97], [-10.62, 5.39, 29.85], [-10.61, 5.39, 27.06], [-10.03, 2.57, 27.06], [-10.04, 2.59, 24.24], [-10.63, 5.39, 24.06], [-10.72, 5.34, 20.74], [-10.03, 2.59, 21.42], [-5.96, -2.35, 32.56], [-5.37, -5.16, 32.92], [-5.37, -5.16, 29.97], [-5.95, -2.35, 29.85], [-5.95, -2.35, 27.06], [-5.37, -5.16, 27.06], [-5.41, -5.18, 24.3], [-5.96, -2.36, 24.14], [-5.98, -2.38, 21.24], [-5.47, -5.22, 21.52], [-8.29, -5.87, 32.56], [-7.71, -8.68, 32.92], [-7.7, -8.68, 29.97], [-8.28, -5.86, 29.85], [-8.28, -5.87, 27.06], [-7.7, -8.68, 27.06], [-7.7, -8.68, 24.21], [-8.31, -5.88, 24.24], [-8.37, -5.91, 21.47], [-7.65, -8.67, 21.33], [-7.13, 3.28, 32.56], [-6.54, 0.46, 32.92], [-6.54, 0.46, 29.97], [-7.12, 3.28, 29.85], [-7.12, 3.28, 27.06], [-6.53, 0.46, 27.06], [-6.52, 0.46, 24.28], [-7.12, 3.26, 24.07], [-7.04, 3.23, 20.91], [-6.45, 0.42, 21.49], [-2.46, -4.46, 32.56], [-12.37, -0.94, 32.92], [-12.37, -0.94, 29.97], [-2.46, -4.46, 29.85], [-2.45, -4.46, 27.06], [-12.36, -0.94, 27.06], [-12.38, -0.96, 24.25], [-2.47, -4.47, 24.06], [-2.54, -4.46, 21.01], [-12.39, -0.96, 21.41], [-4.79, -7.98, 32.56], [-4.21, -10.79, 32.92], [-4.21, -10.79, 29.97], [-4.79, -7.98, 29.85], [-4.79, -7.98, 27.06], [-4.2, -10.79, 27.06], [-4.2, -10.77, 24.28], [-4.79, -7.97, 24.14], [-4.67, -7.83, 20.34], [-4.17, -10.64, 21.48], [-3.63, 1.17, 32.56], [-3.04, -1.65, 32.92], [-3.04, -1.65, 29.97], [-3.62, 1.17, 29.85], [-3.62, 1.17, 27.06], [-3.04, -1.65, 27.06], [-3.05, -1.64, 24.24], [-3.6, 1.18, 24.19], [-3.57, 1.2, 21.38], [-3.08, -1.63, 21.38]], "relaxed_positions_A": [[-7.87, -2.7, 7.4], [-9.62, -5.89, 7.97], [-9.62, -2.03, 9.34], [-7.87, -4.32, 9.55], [-7.88, -0.47, 10.9], [-9.62, -3.66, 11.5], [-9.6, -0.0, 14.71], [-7.83, -2.99, 15.12], [-7.68, -0.55, 16.61], [-9.43, -4.53, 16.71], [-9.62, -1.99, 18.09], [-7.9, -5.37, 18.73], [-7.87, 3.63, 7.4], [-9.62, 0.44, 7.97], [-9.62, 4.3, 9.34], [-7.87, 2.01, 9.55], [-11.37, -6.8, 10.9], [-9.62, 2.67, 11.5], [-13.12, -6.22, 14.44], [-7.93, 3.33, 15.1], [-11.49, -6.84, 16.51], [-9.66, 1.77, 16.69], [-9.69, 4.25, 18.04], [-7.97, 1.19, 18.68], [-4.37, -2.7, 7.4], [-6.12, -5.89, 7.97], [-6.12, -2.03, 9.34], [-4.37, -4.32, 9.55], [-4.38, -0.47, 10.9], [-6.12, -3.66, 11.5], [-6.14, 0.15, 14.55], [-4.43, -3.1, 15.17], [-4.43, -0.59, 16.5], [-6.3, -4.58, 16.74], [-6.1, -2.13, 18.21], [-4.3, -5.22, 18.51], [-7.87, -9.03, 7.4], [-6.12, 0.44, 7.97], [-9.62, -8.36, 9.34], [-4.37, 2.01, 9.55], [-7.88, -6.8, 10.9], [-6.12, 2.67, 11.5], [-9.62, -6.21, 14.63], [-7.9, -9.4, 15.16], [-7.88, -6.91, 16.57], [-6.28, 1.78, 16.68], [-9.73, -8.44, 18.08], [-4.32, 1.15, 18.5], [-0.87, -2.7, 7.4], [-2.62, -5.89, 7.97], [-2.62, -2.03, 9.34], [-11.37, 2.01, 9.55], [-0.88, -0.47, 10.9], [-2.62, -3.66, 11.5], [-2.7, 0.07, 14.5], [-11.34, 3.27, 14.97], [-0.87, -0.57, 16.36], [-2.47, -4.59, 16.55], [-2.56, -2.16, 17.92], [-11.39, 1.05, 18.63], [-4.37, -9.03, 7.4], [-2.62, 0.44, 7.97], [-6.12, -8.36, 9.34], [-4.37, -10.65, 9.55], [-4.38, -6.8, 10.9], [-6.12, -9.99, 11.5], [-6.18, -6.18, 14.58], [-4.4, -9.34, 14.94], [-4.32, -6.85, 16.39], [-5.95, -10.92, 16.58], [-6.05, -8.48, 17.94], [-4.38, -11.75, 18.56], [-11.37, -2.7, 7.4], [-13.11, -5.89, 7.97], [-2.62, -8.36, 9.34], [-11.37, -4.32, 9.55], [-11.37, -0.47, 10.9], [-13.11, -3.66, 11.5], [-2.58, -6.24, 14.44], [-11.37, -3.1, 15.17], [-11.55, -0.61, 16.54], [-13.32, -4.58, 16.58], [-2.74, -8.5, 18.02], [-11.42, -5.02, 18.47], [-9.44, -0.31, 32.76], [-8.85, -3.13, 33.13], [-8.85, -3.13, 30.18], [-9.43, -0.31, 30.05], [-9.43, -0.31, 27.27], [-8.84, -3.13, 27.27], [-8.85, -3.15, 24.41], [-9.42, -0.31, 24.29], [-9.48, -0.42, 20.91], [-8.84, -3.14, 21.56], [-11.77, -3.83, 32.76], [-11.18, -6.64, 33.13], [-11.18, -6.64, 30.18], [-11.76, -3.83, 30.05], [-11.76, -3.83, 27.27], [-11.18, -6.64, 27.27], [-11.14, -6.64, 24.41], [-11.75, -3.84, 24.38], [-11.73, -3.91, 21.51], [-11.21, -6.75, 21.57], [-10.6, 5.32, 32.76], [-10.02, 2.5, 33.13], [-10.01, 2.5, 30.18], [-10.59, 5.32, 30.05], [-10.59, 5.32, 27.27], [-10.01, 2.5, 27.27], [-9.99, 2.51, 24.43], [-10.6, 5.32, 24.27], [-10.66, 5.28, 20.92], [-9.99, 2.5, 21.6], [-5.94, -2.42, 32.76], [-5.35, -5.24, 33.13], [-5.35, -5.24, 30.18], [-5.93, -2.42, 30.05], [-5.93, -2.42, 27.27], [-5.35, -5.24, 27.27], [-5.42, -5.25, 24.47], [-5.94, -2.43, 24.36], [-5.93, -2.45, 21.42], [-5.37, -5.31, 21.7], [-8.27, -5.94, 32.76], [-7.68, -8.75, 33.13], [-7.68, -8.75, 30.18], [-8.26, -5.94, 30.05], [-8.26, -5.94, 27.27], [-7.68, -8.75, 27.27], [-7.68, -8.76, 24.38], [-8.28, -5.96, 24.46], [-8.26, -5.96, 21.67], [-7.64, -8.74, 21.5], [-7.1, 3.21, 32.76], [-6.52, 0.39, 33.13], [-6.52, 0.39, 30.18], [-7.1, 3.21, 30.05], [-7.1, 3.2, 27.27], [-6.51, 0.39, 27.27], [-6.44, 0.38, 24.45], [-7.09, 3.19, 24.29], [-7.01, 3.2, 21.01], [-6.49, 0.36, 21.63], [-2.44, -4.53, 32.76], [-12.35, -1.02, 33.13], [-12.34, -1.02, 30.18], [-2.43, -4.53, 30.05], [-2.43, -4.53, 27.27], [-12.34, -1.02, 27.27], [-12.34, -1.03, 24.42], [-2.43, -4.53, 24.3], [-2.47, -4.54, 21.24], [-12.31, -1.06, 21.56], [-4.77, -8.05, 32.76], [-4.19, -10.86, 33.13], [-4.18, -10.86, 30.18], [-4.77, -8.05, 30.05], [-4.76, -8.05, 27.27], [-4.18, -10.86, 27.27], [-4.18, -10.85, 24.44], [-4.76, -8.04, 24.36], [-4.58, -7.9, 20.53], [-4.16, -10.7, 21.65], [-3.61, 1.09, 32.76], [-3.02, -1.72, 33.13], [-3.02, -1.72, 30.18], [-3.6, 1.1, 30.05], [-3.6, 1.09, 27.27], [-3.01, -1.72, 27.27], [-3.05, -1.71, 24.4], [-3.58, 1.1, 24.41], [-3.59, 1.1, 21.57], [-3.04, -1.71, 21.53]], "largest_force_eV_per_A": 0.057}, "notes_on_the_results": {"warnings": ["MoTe₂ has few states at its Fermi level, which its faces, strain or doping can therefore move, and it's calculated without spin–orbit coupling."]}, "run_times": ["structure search with the learned potential PET-MAD and D3 (174 atoms): 284 s on 16 vCPUs (AMD EPYC).", "r²SCAN+rVV10 relaxation of a slab in our DFT code, 5 runs (84 to 174 atoms): 79 to 1,717 s each on 16 vCPUs (AMD EPYC, Intel Xeon).", "r²SCAN+rVV10 single point of a slab in our DFT code, 2 runs (174 atoms): 456 to 860 s each on 60 vCPUs (AMD EPYC, Intel Xeon).", "r²SCAN+rVV10 single point of a slab in our DFT code, 3 runs (84 to 90 atoms): 123 to 211 s each on 16 vCPUs (AMD EPYC)."]}